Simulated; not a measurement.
{"formula": "TlBiHgTe3", "space_group": "Cmcm", "property": "relaxed structure and formation energy", "method": {"name": "r²SCAN+rVV10", "program": "dft"}, "notes": ["A learned potential took the relaxation's first steps, and DFT finished it. No distortion of lower symmetry was looked for, except any that an order of spins or orbitals brings, so the crystal may be unstable against one.", "The values with spin–orbit coupling rest on a further run, with no atom moved. All the others leave it out. In our tests on four compounds of Pb, formation energies lay 0.12 eV per atom below measured enthalpies on average without the coupling, and 0.03 below with it.", "The hull is built from a list of measured and predicted phases of these elements, in the same method. Most of those were relaxed by a learned potential and then loosely by DFT, which in a few left the potential's cell as it was.", "Without spin–orbit coupling, which lowers free atoms of Tl, Pb, Bi and Po, the cohesive energy is too high.", "A label such as Te1 counts that element's sites, in the structure's order.", "Our list of phases has no other structure of this formula, so none was compared.", "Its two gaps alone don't show whether spin–orbit coupling has inverted the bands.", "Without spin–orbit coupling, the gap in r²SCAN+rVV10 of a compound of Pb, Bi or Po can be far wider than the real one, as it is in PbTe and Bi₂Te₃.", "With spin–orbit coupling a gap in r²SCAN+rVV10 is usually too narrow, unless the bands are inverted, so it needn't be nearer the real one than the gap without."], "caution": "Some of these results are doubtful; see the notes after them.", "values": {"formation_energy_eV_per_atom": -0.263, "energy_above_hull_meV_per_atom": 21, "cohesive_energy_eV_per_atom": 2.46, "band_gap_eV": 0.69, "gap_is_direct": false, "least_direct_gap_eV": 0.8, "density_g_per_cm3": 8.44, "volume_Å3_per_atom": 32.68, "magnetic_order": "none", "formation_energy_with_spin_orbit_eV_per_atom": -0.209, "band_gap_with_spin_orbit_eV": 0.08, "least_direct_gap_with_spin_orbit_eV": 0.12, "dimensions_of_bonding": 3, "is_polar": false, "nearest_neighbours_Å": {"Hg–Te": 2.81, "Bi–Te": 3.16, "Tl–Te": 3.44}, "neighbours": {"Tl": "8 Te (2 at 3.44, 4 at 3.61 and 2 at 3.83 Å) and 2 Hg at 3.71 Å", "Bi": "6 Te at 3.16 Å [BiTe₆ octahedron, angles 85 to 95°]", "Hg": "4 Te (2 at 2.81 and 2 at 2.93 Å) [HgTe₄ tetrahedron, angles 102 to 117°]", "Te1": "2 Hg at 2.93 Å, 2 Bi at 3.16 Å and 2 Tl at 3.44 Å", "Te2": "1 Hg at 2.81 Å, 2 Bi at 3.16 Å and 3 Tl (2 at 3.61 and 1 at 3.83 Å)"}, "shortest_distances_of_other_pairs_Å": {"Bi–Hg": 3.77}, "lowest_mixture_of_other_formulas": [{"formula": "TlBiTe2", "space_group": "R-3m", "share_of_atoms": 0.667, "formation_energy_eV_per_atom": -0.345, "structure_is_from": "the Materials Project"}, {"formula": "HgTe", "space_group": "F-43m", "share_of_atoms": 0.333, "formation_energy_eV_per_atom": -0.161, "structure_is_from": "the Materials Project"}], "energy_above_that_mixture_meV_per_atom": 21}, "structure": {"cell": {"a": 4.548, "b": 14.716, "c": 11.721}, "sites": [["Tl", "4c", 0, 0.2439, 0.25], ["Bi", "4a", 0, 0, 0], ["Hg", "4c", 0, 0.5447, 0.25], ["Te", "4c", 0, 0.9195, 0.25], ["Te", "8f", 0, 0.3551, 0.5459]], "relaxed_in": "r²SCAN+rVV10", "before_relaxation": {"source": "a calculated one from the Open Quantum Materials Database", "space_group": "Cmcm", "cell": {"a": 4.575, "b": 15.137, "c": 11.876}, "sites": [["Tl", "4c", 0, 0.249, 0.25], ["Bi", "4a", 0, 0, 0], ["Hg", "4c", 0, 0.5479, 0.25], ["Te", "4c", 0, 0.9234, 0.25], ["Te", "8f", 0, 0.3572, 0.5442]]}}, "notes_on_the_results": {"notes": ["With a gap as narrow as this crystal's, r²SCAN+rVV10 can put the wrong valley lowest, as it does in Ge.", "Through its 8 Te, Tl shares faces with 2 Tl, edges with 4 Tl, 6 Bi and 3 Hg, and corners with 4 Bi and 4 Hg. Through its 6 Te, Bi shares edges with 6 Tl, 2 Bi and 4 Hg, and corners with 4 Tl and 2 Bi (Bi–Te–Bi 136°). Through its 4 Te, Hg shares edges with 3 Tl and 4 Bi, and corners with 4 Tl and 2 Hg (Hg–Te–Hg 102°).", "The formation energy is relative to hcp Tl, rhombohedral Bi, solid Hg and trigonal Te.", "No moments survive from a start with parallel spins.", "The band gap is indirect, from a point near k = (0.23, 0, 0.04) to the zone-boundary point k = (0, 1, 0). The least direct gap lies at the zone-boundary point k = (0, 1, 0). Here k is in the reciprocal axes of the conventional cell."], "on_the_method": {"known_error": "On compounds with a large volume per atom in our tests, it missed measured formation enthalpies by 0.06 eV per atom and volumes by 1.7% on average. Its competing phases and elements may have used any of our builds. Put on one zero, their energies agreed within 0.13 meV per atom in nine of ten, but about one magnetic run in fifty ended in another state."}}, "run_times": {"relaxation_and_ground_state": ["The learned potential PET-MAD, first guess at the structure, which DFT may not use (12 atoms): 9 s on 4 vCPUs (AMD EPYC).", "r²SCAN+rVV10 single point, 3 runs (12 atoms): from 16 s (48 k-points) to 29 s (128 k-points) on 4 vCPUs (Intel Xeon), summing to 68 s.", "r²SCAN+rVV10 relaxation, 2 runs (12 atoms): 17 s (120 k-points, 2 steps) and 24 s (81 k-points, 8 steps) on 16 vCPUs (Intel Xeon).", "r²SCAN+rVV10 single point with band energies, 3 runs (12 atoms, 81 k-points): from 14 s (bands at 29 k-points) to 31 s (bands at 28 k-points) on 16 vCPUs (Intel Xeon), summing to 63 s.", "r²SCAN+rVV10+SOC single point with band energies, 2 runs (12 atoms, 48 k-points): 13 s (bands at 11 k-points) and 36 s (with a search for the band edges over many further k-points) on 16 vCPUs.", "Together these used 46 vCPU-minutes."]}}